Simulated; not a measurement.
{"formula": "FeBON", "space_group": "P4/nmm", "property": "magnetic moments under pressure", "method": {"name": "r²SCAN, from cells of slightly less and more volume with the shape and atoms relaxed, at 0 K", "program": "dft", "known_error": "In our tests of r²SCAN on three strongly magnetic metals, the net moment's fall with pressure was within 12% of the measured one in two of them, but three times too small in YFe₂, and in 29 crystals whose d ln m/d ln V was 1 or more, another meta-GGA found no magnetic order in half, and typically differed by a factor of two in the rest."}, "notes": ["The remaining notes are on the crystal's structure and ground state.", "A non-collinear magnetic order, of which none was calculated, may be lower.", "r²SCAN can give a metal moments that are too large, or that the real one lacks, and can choose the wrong order."], "caution": "Some of these results are doubtful; see the notes after them.", "values": {"log_moment_slope_with_log_volume": 1.78, "hydrostatic_bulk_modulus_GPa": 224}, "structure": {"origin_choice": 2, "cell": {"a": 3.235, "c": 6.351}, "sites": [["Fe", "2a", 0.75, 0.25, 0], ["B", "2c", 0.25, 0.25, 0.4012], ["O", "2b", 0.75, 0.25, 0.5], ["N", "2c", 0.25, 0.25, 0.1709]], "relaxed_in": "r²SCAN", "starting_structure": "a calculated one from the Open Quantum Materials Database"}, "ground_state": {"method": "r²SCAN", "program": "dft", "energy_above_hull_meV_per_atom": 812, "magnetic_order": "antiferromagnetic"}, "notes_on_the_results": {"notes": ["With 2% less and more volume (steps of 0.02 in ln V), and the shape and atoms relaxed, in the same magnetic order, the pressure changes by +4.66 and −4.29 GPa, which is a bulk modulus of 224 GPa. Each 1% of volume changes a by 0.32% and c by 0.36%.", "The integral of the spin density's size, which is 0.57 μB per atom, changes by −3.64% when squeezed and by +3.50% when stretched, so d ln m/d ln V is 1.78.", "A small strain leads to a lower energy, so the structure may be unstable, and these results are for it with its symmetry kept."]}, "run_times": {"this_property": ["r²SCAN relaxation in a fixed cell, 7 runs (8 atoms, 1,280 k-points, spin-polarised): from 14 s (3 steps) to 20 s (4 steps) on 16 vCPUs (AMD EPYC), summing to 1.9 min."]}}